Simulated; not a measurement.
{"formula": "CsMg3ZnP3", "space_group": "Pmm2", "property": "effective masses", "method": {"name": "r²SCAN without spin–orbit coupling or phonons, as the bare bands' conductivity masses, averaged over each edge's carriers at 300 K", "program": "The DFT code and BoltzTraP2 26.3.1", "known_error": "In our tests against HSE06 with spin–orbit coupling, r²SCAN's mean masses were 8% off for the electrons of 12 semiconductors and 13% off for the holes of nine, which were mostly too light."}, "notes": ["A carrier's mass is the harmonic mean over directions.", "The distance to the next band is the least at one k-point, among the states within 0.1 eV of the edge.", "Coordinates of k are in the reciprocal axes of the conventional cell.", "The remaining notes are on the crystal's structure and ground state.", "The gap in r²SCAN is typically 20 to 30% too narrow, by our tests."], "structure": {"cell": {"a": 4.209, "b": 4.37, "c": 10.534}, "sites": [["Cs", "1a", 0, 0, 0], ["Mg", "1b", 0, 0.5, 0.3535], ["Mg", "1c", 0.5, 0, 0.3421], ["Mg", "1c", 0.5, 0, 0.65], ["Zn", "1b", 0, 0.5, 0.6593], ["P", "1a", 0, 0, 0.501], ["P", "1d", 0.5, 0.5, 0.2252], ["P", "1d", 0.5, 0.5, 0.7709]], "relaxed_in": "r²SCAN", "starting_structure": "a calculated one from the Open Quantum Materials Database"}, "values": {"electron_mass_mₑ": 0.38, "electron_masses_by_direction_mₑ": {"along a": 0.34, "along b": 0.36, "along c": 0.45}, "electron_density_of_states_mass_mₑ": 0.38, "effective_density_of_conduction_states_at_300_K_per_cm3": 5.8e+18, "conduction_bottom_at": "zone-boundary point k = (0.5, 0.5, 0)", "distance_to_the_next_conduction_band_eV": 0.99, "hole_mass_mₑ": 1.5, "hole_masses_by_direction_mₑ": {"along a": 1.3, "along c": 1.4, "along b": 2.1}, "hole_density_of_states_mass_mₑ": 3.9, "effective_density_of_valence_states_at_300_K_per_cm3": 1.9e+20, "valence_top_at": "near k = (0.09, 0.09, 0)", "distance_to_the_next_valence_band_eV": 0.0}, "ground_state": {"method": "r²SCAN", "program": "dft", "energy_above_hull_meV_per_atom": 7, "magnetic_order": "none"}, "notes_on_the_results": {"notes": ["The valence band comes within 0.02 eV of its top at Γ too."]}, "run_times": {"this_property": ["r²SCAN single point with band energies, 2 runs (8 atoms, 60 k-points): 8 s (bands at 1 k-point) and 22 s (bands at 64 k-points) on 4 vCPUs (Intel Xeon).", "r²SCAN single point with band energies, 5 runs (8 atoms, 60 k-points): from 15 s (bands at 320 k-points) to 21 s (bands at 276 k-points) on 16 vCPUs (Intel Xeon), summing to 85 s.", "BoltzTraP2, band interpolation and Boltzmann transport (8 atoms, 5 bands, 815 irreducible k-points): 35 s on 4 vCPUs (AMD EPYC).", "Together these used 27 vCPU-minutes."]}}